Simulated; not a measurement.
{"property": "XPS core-level shifts at a defect", "host": "Hf₀.₅Zr₀.₅O₂ in hafnia's polar orthorhombic form, with Hf and Zr in alternate (001) planes", "formula": "HfZrO4", "space_group": "Pc", "defect": "Al on a site of Zr next to C on a site of O", "symbol": "Al_Zr–C_O(+3)", "charge": 3, "series": ["Core-level shifts of Al in Hf₀.₅Zr₀.₅O₂ in hafnia's polar orthorhombic form, with Hf and Zr in alternate (001) planes", "Core-level shifts of C in Hf₀.₅Zr₀.₅O₂ in hafnia's polar orthorhombic form, with Hf and Zr in alternate (001) planes", "Core-level shifts of the host's atoms around a guest on a site of Zr next to C on a site of O in Hf₀.₅Zr₀.₅O₂ in hafnia's polar orthorhombic form, with Hf and Zr in alternate (001) planes"], "method": "Every value is calculated by DFT, and not measured, in the plane-wave PAW program VASP 6.6.1. The cell has 144 sites, on a lattice from r²SCAN in our DFT code, with one mean-value k-point, a cutoff of 410 eV and the PAW files Al_GW, C, Hf_sv_GW, O and Zr_sv. The start is the lowest state of this charge in an earlier search of many sites, shapes and spins, in r²SCAN and HSE06. Its relaxation is in the meta-GGA r²SCAN, as a closed shell. That state's bonds, charges and core levels are used to choose at most three atoms, within 5.5 Å of the defect. On that structure, r²SCAN, the screened hybrid HSE06 and the GGA PBEsol give each one's binding energy as the difference of two total energies (ΔSCF), without and with a whole core hole. Its electron leaves the cell, the valence electrons relax, and the atoms and the other core electrons are held. The hole has no spin, and there is no spin–orbit coupling. Such an energy holds a constant of the PAW file, so only its shift is given, from a reference in the same supercell. Our own code aligns each cell with the perfect one by its far atoms' core levels, and takes out the potential of a charged defect's images, as Kumagai and Oba's point charges (Phys. Rev. B 89, 195205) in the crystal's calculated static permittivity. Bader charges are from critic2, with the smooth valence density summed in the whole density's basins, so they can differ from all-electron ones. The warm-ups start from neutral atoms' density, which in a charged cell draws a harmless warning from VASP's mixer (BRMIX).", "definitions": "A positive shift is to a higher binding energy. It's that between two peaks of one sample, with one Fermi level, in the limit of few defects. A defect that moves the Fermi level also moves all the peaks together, which isn't counted. A charged defect's own potential is counted, with no screening by free carriers or by a nearby defect of the other sign. The initial-state part is from the Kohn–Sham core level in the ground state, and the screening part is the rest, which is negative where the electrons screen the hole better than at the reference. The final state is the one that an SCF with a closed shell reached, and there are no satellites, widths or intensities. Few atoms lie beside a dilute defect, so a shift doesn't show that its peak could be seen. A small v is a vacancy.", "lab_check": "This method missed its lab check, whose mark was a mean miss of 25%. On 36 shifts of a host's atom with one or two known bonds changed, r²SCAN's mean miss was 0.63 eV, or 56% of the measured shifts' mean size (59% in HSE06 and 52% in PBEsol). Of the 34 that were measured at 0.3 eV or more, it gave 33 the right sign and 1 almost no shift, but it gave the smaller shift of Si–H in silicon the wrong sign. All are lines of O, C, Si, Ge or As, so no metal's line was checked, and none was measured at a lone defect in a bulk crystal. They are of the same bond at a surface, at an interface or in a film, where its strain, screening and charge differ. Our shift was too large in 13 of the 14 where our defect was charged (mostly O–H), and too small in 15 of the 22 where it was neutral. On 6 shifts between two forms of a guest, mostly in heavily doped or implanted samples, r²SCAN's mean miss was 2.55 eV (89%), with every sign right. Most of that miss is from two shifts in SiO₂ between forms of opposite charge, which it made about 2.5 times too large.", "known_error": "In our tests in r²SCAN, a cell about twice as large moved 35 shifts at 16 charged defects by a mean 0.02 eV (1.5% of their mean size) and at most 0.08, and 12 shifts at 6 neutral ones by a mean 0.04 eV (6%) and at most 0.15, at a deep defect in silicon. A cutoff of 600 eV with harder PAW files for the light elements moved 20 shifts by a mean 0.01 eV (0.7%). Like atoms' core levels in the perfect cells differ by up to 0.04 eV, and mostly by under 0.01, so a shift of under 0.1 eV means little. Searching 61 defects again, with three times the random moves, found a lower state at 7 of their 183 stable charges (4%).", "notes": ["In our tests on a few gas molecules, the frozen core of this PAW file for Al put two Al 2p shifts a mean 0.15 eV (12%) off all-electron ΔSCF's in PySCF."], "lines": [{"line": "Al 2p", "atom": "Al1", "which": "the defect's own Al", "neighbours_in_r²SCAN": "5 O at 1.80 to 2.33 Å, 1 C at 1.96 Å, 1 Hf at 2.89 Å and 1 Zr at 2.89 Å", "Bader_charge_in_r²SCAN_e": 2.47, "against": "the line of Al_Hf(-1) in the same crystal", "shift_eV": {"r²SCAN": -0.35, "HSE06": -0.33, "PBEsol": -0.35}, "agreement_between_methods": "The three methods agree on the sign. They span 0.02 eV, or 6% of their mean size.", "parts_in_r²SCAN_eV": {"initial_state": -0.3, "screening": -0.05}, "alignment_and_images_included_in_r²SCAN_eV": 0.56, "reference_sites_in_r²SCAN": [{"neighbours": "6 O at 1.89 to 2.12 Å", "Bader_charge_e": 2.52}]}, {"line": "C 1s", "atom": "C2", "which": "the defect's own C", "neighbours_in_r²SCAN": "2 O at 1.29 to 1.31 Å and 1 Al at 1.96 Å", "Bader_charge_in_r²SCAN_e": 1.04, "against": "the line of C_O(-2) in the same crystal", "note": "With the hole the lowest empty level lies only 0.19 eV in r²SCAN and 0.13 eV in PBEsol above the highest filled one, at this k-point. So some charge may have fallen towards that hole, or another final state may lie close by, and this shift is less sure.", "shift_eV": {"r²SCAN": 8.62, "HSE06": 9.04, "PBEsol": 7.91}, "agreement_between_methods": "The three methods agree on the sign. They span 1.13 eV, or 13% of their mean size.", "parts_in_r²SCAN_eV": {"initial_state": 7.34, "screening": 1.28}, "alignment_and_images_included_in_r²SCAN_eV": 0.6, "reference_sites_in_r²SCAN": [{"neighbours": "2 Hf at 2.09 to 2.15 Å, 2 Zr at 2.10 to 2.13 Å and 3 O at 2.63 to 2.64 Å", "Bader_charge_e": -1.77}]}, {"line": "O 1s", "atom": "O3", "which": "the O whose bonds the defect changes most, or one of several such, which is on or near a site of its own, 1.3 Å from the nearest part of the defect", "neighbours_in_r²SCAN": "1 C at 1.29 Å, 1 Zr at 2.17 Å and 1 Hf at 2.46 Å", "Bader_charge_in_r²SCAN_e": -1.28, "against": "the line of O on the same kind of site in the perfect crystal", "shift_eV": {"r²SCAN": 3.25, "HSE06": 3.32, "PBEsol": 3.09}, "shift_from_the_mean_line_of_all_its_sites_eV": {"r²SCAN": 3.03, "HSE06": 3.08, "PBEsol": 2.87}, "agreement_between_methods": "The three methods agree on the sign. They span 0.23 eV, or 7% of their mean size.", "parts_in_r²SCAN_eV": {"initial_state": 2.77, "screening": 0.48}, "alignment_and_images_included_in_r²SCAN_eV": 0.33, "reference_sites_in_r²SCAN": [{"share": 0.25, "neighbours": "2 Hf at 2.12 to 2.24 Å and 2 Zr at 2.15 to 2.26 Å", "Bader_charge_e": -1.34, "shift_from_the_mean_eV": 0.21}, {"share": 0.25, "neighbours": "2 Hf at 2.13 to 2.25 Å and 2 Zr at 2.13 to 2.26 Å", "Bader_charge_e": -1.34, "shift_from_the_mean_eV": 0.23}, {"share": 0.25, "neighbours": "2 Hf at 2.04 to 2.13 Å and 1 Zr at 2.17 Å", "Bader_charge_e": -1.32, "shift_from_the_mean_eV": -0.22}, {"is_this_atom's": true, "share": 0.25, "neighbours": "2 Zr at 2.04 to 2.16 Å and 1 Hf at 2.13 Å", "Bader_charge_e": -1.32, "shift_from_the_mean_eV": -0.22}]}], "structure_in_r²SCAN": {"shape": "One Al lies between the sites, with 5 O at 1.80 to 2.33 Å, 1 C at 1.96 Å, 1 Hf at 2.89 Å and 1 Zr at 2.89 Å. One C lies between the sites, with 2 O at 1.29 to 1.31 Å and 1 Al at 1.96 Å. A 7-fold site of Zr is empty, 1.02 Å from the Al and 1.01 Å from the C. A 3-fold site of O is empty, 2.86 Å from the Al and 2.01 Å from the C. The two empty sites are 2.03 Å apart. Those two atoms are 1.96 Å apart. The empty site of O is of kind 4 of 4, which has 2 Zr at 2.04 to 2.16 Å and 1 Hf at 2.13 Å in the perfect crystal.", "largest_force_eV_per_Å": 0.03, "triplet_above_the_closed_shell_at_this_structure_and_k_point_eV": 2.85, "nearest_and_most_shifted_atoms": {"columns": "atom, x, y and z (Å from the defect's middle), Bader charge (e), and initial-state shift (eV; Al 2p, C 1s, Hf 4f, O 1s and Zr 3d) from its own site in the perfect crystal, or for one of the defect's own atoms from its reference", "rows": ["Al1 0.090 1.363 0.065 +2.47 -0.30", "C2 -0.731 -0.384 0.391 +1.04 +7.34", "O3 -1.698 -0.738 -0.392 -1.28 +2.77", "O4 -0.777 -0.839 1.621 -1.31 +2.33", "O5 1.285 1.456 1.407 -1.44 +0.28", "O6 -1.177 1.788 -1.183 -1.44 +0.33", "O7 1.478 1.398 -1.150 -1.43 +0.34", "O8 -1.273 1.794 1.380 -1.41 +0.52", "O9 1.438 -3.348 -1.113 -1.36 +0.77", "Hf10 0.169 -2.415 -2.570 +2.62 +0.46", "O11 0.654 3.560 -0.461 -1.37 +0.56", "Zr12 2.698 -2.346 0.245 +2.65 +0.40", "O13 3.262 -0.627 -0.609 -1.32 +0.48", "O14 1.871 -1.286 1.880 -1.31 +0.59", "O15 -1.163 -3.249 -1.149 -1.34 +0.56", "O16 1.902 -1.304 -3.110 -1.32 +0.39", "Hf17 -2.454 0.425 2.674 +2.67 +0.73", "Hf18 0.273 -2.430 2.697 +2.67 +0.72", "Hf19 -2.381 0.426 -2.451 +2.67 +0.63", "O20 3.960 -3.364 1.441 -1.31 +0.60"]}, "references": {"Al_Hf(-1)": "One Al lies on a 7-fold site of Hf, with 6 O at 1.89 to 2.12 Å.", "C_O(-2)": "One C lies on a 4-fold site of O, with 2 Hf at 2.09 to 2.15 Å, 2 Zr at 2.10 to 2.13 Å and 3 O at 2.63 to 2.64 Å. The site of O that holds C is of kind 1 of 4, which has 2 Hf at 2.12 to 2.24 Å and 2 Zr at 2.15 to 2.26 Å in the perfect crystal."}, "primitive_cell_Å": ["0.0000 5.0511 0.0000", "-0.0077 0.0000 5.0781", "5.2654 0.0000 -0.0080"], "supercell_matrix": [[-2, 1, -1], [1, -2, -1], [-1, -2, 1]], "nearest_image_Å": 12.5}, "run_times": ["r²SCAN relaxation in VASP, with core levels and a triplet's single point, 3 runs (144 atoms): 993 to 1,397 s each on 16 vCPUs (AMD EPYC).", "r²SCAN relaxation of the perfect cell in VASP, with core levels (144 atoms): 748 s on 16 vCPUs (AMD EPYC).", "r²SCAN single point in VASP, and its Bader charges in critic2, 4 runs (144 atoms): 243 to 343 s each on 16 vCPUs (AMD EPYC, Intel Xeon).", "r²SCAN single points without a core hole and with each, in VASP, from a semilocal warm-up, 4 runs (144 atoms): 366 to 1,100 s each on 16 vCPUs (AMD EPYC, Intel Xeon).", "HSE06 single point without a core hole, in VASP, from a semilocal warm-up, 4 runs (144 atoms): 1,240 to 1,790 s each on 16 vCPUs (AMD EPYC).", "HSE06 single point with a core hole, in VASP, from a semilocal warm-up, 9 runs (144 atoms): 953 to 1,810 s each on 16 vCPUs (AMD EPYC, Intel Xeon).", "PBEsol single points without a core hole and with each, in VASP, from a semilocal warm-up, 4 runs (144 atoms): 247 to 487 s each on 16 vCPUs (AMD EPYC).", "PBEsol single point without a core hole, in VASP, from a semilocal warm-up (144 atoms): 122 s on 16 vCPUs (AMD EPYC)."]}